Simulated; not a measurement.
{"fragment": "CCN", "formula": "C2N", "face": "tetragonal WSi₂(112)", "about": "Part of a survey of atoms and small clusters of C, B, Si and P, some with N or O, which a precursor or co-reactant might leave in the thermal atomic layer deposition of WSi2 on itself. The slab was cut from the crystal at rev-vdW-DF2's lattice (a = 3.226, c = 7.858 Å), and is 8.4 Å thick, with its lowest 57% of atoms held and Si outermost. In rev-vdW-DF2 it had the lowest surface energy of 19 endings of 9 low-index faces that aren't polar, each in its smallest cell, at chemical potentials midway between those of the film's equilibria with its two neighbouring solids. In rev-vdW-DF2's tests of this slab with Cl, CO and an adatom, a finer k-mesh than the energies' moved an energy of adsorption by up to 0.005 eV (0.3%), a wider cell (where the site was the same) by 0.04 eV (2.4%), and more held layers by 0.09 eV (5.5%), where the percentages are of those energies' mean size. Its outer atoms shift off their symmetric places, in patterns that lie within 0.02 eV a cell of one another. The film is taken to be this form of the crystal, though it may grow in another, or be amorphous.", "method": "Plane-wave PAW DFT. rev-vdW-DF2 made the structures and vibrations, from starts that learned potentials proposed, and r²SCAN+rVV10, optB88-vdW and RPBE are single points on those structures. optB88-vdW is close kin to rev-vdW-DF2, so their agreement shows little, and RPBE has no dispersion, so it binds large fragments too weakly. A star marks what is adsorbed. Each fragment is alone in its cell on a clean face, where a film that grows is crowded and rough. Energies are electronic, with no zero-point energy unless they say so. The slab is W24Si60, with its lowest 48 atoms held, in a cell of 1.24 nm² by 25 Å, with a dipole correction. Its k-mesh is 2×2 shifted for structures and 3×3 for energies, which are extrapolated from a Gaussian smearing of 0.2 eV. Each energy had a search for lower electronic states. rev-vdW-DF2's also tested for a magnet, and the other methods have spin only where it found one. Free molecules and solids were relaxed in rev-vdW-DF2 too, in cells and meshes of their own, and each method has one cutoff for them and the slab. Atoms count as bonded within 1.22 times the sum of their covalent radii plus 0.1 Å, and hollows of different stacking aren't told apart. Wavenumbers are with the slab held still, so by the reduced mass the stretch of a bond to one of its atoms is too low, by up to about half where that atom is much the lighter.", "search": "The learned potential PET-MAD relaxed 112 starts, which were made by docking it at random sites. It then tried 64 changes to the lowest. Another learned potential relaxed 144 more starts. DFT relaxed 5 of the proposed structures.", "known_errors": ["Against 9 binding energies of H, O and small molecules on Ru, Rh and Ir, derived from measurements, the mean absolute error was 0.33 eV (29% of the mean size) in rev-vdW-DF2, 0.49 (43%) in r²SCAN+rVV10, 0.33 (29%) in optB88-vdW and 0.29 (25%) in RPBE. In rev-vdW-DF2, all of them were too strong. RPBE's error is mostly that of NH₃ and two alkanes, which it binds too weakly or not at all. In rev-vdW-DF2, 7 differences between them of over 0.2 eV (0.61 on average) were 25% off, and 100% had the right sign. So rev-vdW-DF2 missed our pass mark (0.2 eV and 25%, with differences under 50% off and 85% right in sign). Trends between faces are barely tested. No measured case had a halogen, a precursor or a large ligand, or was on Mo or a compound.", "No measured case had B, Si, P, a bare cluster or a C–C scission, and the error in an energy of formation grows with each atom.", "A random 75 early fragments were searched again, about three times as hard and from another seed. In rev-vdW-DF2 that found a state over 0.1 eV lower (3% of a mean formation energy) in 6 of them, by at most 0.8 eV. The larger ones among them had had about 50 to 65 starts on PET-MAD, where later ones have 112."], "first_starts_that_became_something_else_on_PET-MAD": {"cyclo[CCN]*": 1}, "formation_energy_eV": {"reaction": "2 CH4(g) + NH3(g) → CCN* + 5.5 H2(g)", "rev-vdW-DF2": 3.53, "r²SCAN+rVV10": 3.91, "optB88-vdW": 3.48, "RPBE": 4.27, "range": "0.79 eV, 21% of their mean size (0.43 eV without RPBE)", "signs": "agree"}, "in_rev-vdW-DF2": {"bonded": "C to 2 Si and 1 W; C to 1 Si and 1 W; N to 1 Si", "bonds_to_the_slab_Å": {"C1–Si(s)": [1.89, 1.93], "C1–W(s)": [2.32], "C2–Si(s)": [2.19], "C2–W(s)": [2.3], "N3–Si(s)": [1.81]}, "own_bonds_Å": {"C1–C2": 1.39, "C2–N3": 1.27}, "bader_charge_e": -2.38, "bader_charges_e": {"C1": -1.34, "C2": 0.36, "N3": -1.4}, "work_function_eV": {"clean": 4.63, "with_it": 4.86}, "d_band_centre_of_the_bonded_atoms_when_clean_eV": -0.31, "largest_move_of_a_slab_atom_Å": 0.5, "poses_and_their_eV_above_it_on_the_structures_mesh": [["C to 2 Si and 1 W; C to 1 Si and 1 W; N to 1 Si", 0.0], ["C to 2 Si and 1 W; C to 1 Si and 1 W; N to 1 Si", 0.04], ["C to 2 Si and 1 W", 0.32], ["C to 2 Si; N to 1 Si", 0.57], ["C to 2 Si and 1 W; N to 1 Si", 0.59]], "structure_Å": "C1 0.00 0.00 0.64; C2 -1.23 -0.57 0.95; N3 -2.15 -1.15 1.61; W(s) -1.31 0.01 -1.27; Si(s) 1.25 -0.94 -0.42; Si(s) 0.15 1.85 0.12; Si(s) -3.06 -1.37 0.06"}, "run_times": ["a search for a fragment's poses with the learned potential PET-MAD (87 atoms): 419 s on 16 vCPUs (AMD EPYC).", "relaxations with a learned potential, and not DFT (87 atoms): 17 s on one shared H100.", "rev-vdW-DF2 relaxation of a slab, 6 runs (84 to 87 atoms): 26 to 244 s each on 16 vCPUs (AMD EPYC, Intel Xeon).", "rev-vdW-DF2 single point on a slab, with a search for lower electronic states, 3 runs (84 to 87 atoms): 16 to 237 s each on 16 vCPUs (AMD EPYC).", "r²SCAN+rVV10 single point on a slab, with a search for lower electronic states, 2 runs (84 to 87 atoms): 82 to 405 s each on 16 vCPUs (AMD EPYC, Intel Xeon).", "optB88-vdW single point on a slab, with a search for lower electronic states, 2 runs (84 to 87 atoms): 29 to 74 s each on 16 vCPUs (AMD EPYC, Intel Xeon).", "RPBE single point on a slab, with a search for lower electronic states, 2 runs (84 to 87 atoms): 19 to 45 s each on 16 vCPUs (AMD EPYC, Intel Xeon).", "rev-vdW-DF2 force constants of an adsorbate by finite differences in the DFT code (87 atoms): 316 s on 16 vCPUs (AMD EPYC)."]}